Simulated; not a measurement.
{"series": "Grain boundaries in Fe (bcc): symmetric tilt about [11-2]", "what_changes": "the tilt angle, which is 0° on (1-10)", "about": "These values are gathered from the members' own records, and the series may have further members that aren't given here. A pair of members is compared in the methods that have both. The methods disagree on it if two put it in opposite orders, each by more than any stated margin, and it's otherwise too close to tell if one is within that margin. Signs are counted likewise. A percentage is null where the mean size is within the margin. Agreement between methods doesn't show that they're right.", "quantities": [{"quantity": "the boundary's energy, in J/m²", "methods_and_checks": ["DFT at 0 K in the DFT code, on the lowest form that a search with potentials found, but for any that was set aside. The parted faces keep the boundary's repeat, with no larger reconstruction, and may keep part of the boundary. This sort missed its lab check, of clean boundaries in metals. The median of three of our higher-energy boundaries stood for a polycrystal. The energies were measured hot, and ours are at 0 K. Works of separation are unchecked."], "members": [{"member": "63.0°, Σ11 (113)[1-10] symmetric tilt boundary", "note": "r²SCAN gives bulk iron a moment of 2.65 μB, where our other three methods give 2.0 to 2.2, so it's the outlier in magnetism, though it's the main method here.", "r²SCAN": 1.365, "PBEsol": 1.779, "RPBE": 1.433}, {"member": "78.5°, Σ15 (5-12)[11-2] symmetric tilt boundary", "note": "r²SCAN gives bulk iron a moment of 2.65 μB, where our other three methods give 2.0 to 2.2, so it's the outlier in magnetism, though it's the main method here.", "r²SCAN": 1.393, "PBEsol": 2.06, "RPBE": 1.581}, {"member": "101.5°, Σ5 (210)[001] symmetric tilt boundary", "note": "r²SCAN gives bulk iron a moment of 2.65 μB, where our other three methods give 2.0 to 2.2, so it's the outlier in magnetism, though it's the main method here.", "r²SCAN": 1.425, "PBEsol": 1.922, "RPBE": 1.577}, {"member": "135.6°, Σ7 (321)[-111] symmetric tilt boundary", "note": "r²SCAN gives bulk iron a moment of 2.65 μB, where our other three methods give 2.0 to 2.2, so it's the outlier in magnetism, though it's the main method here.", "r²SCAN": 1.232, "PBEsol": 1.723, "RPBE": 1.401}, {"member": "156.9°, Σ25 (534)[11-2] symmetric tilt boundary", "note": "r²SCAN gives bulk iron a moment of 2.65 μB, where our other three methods give 2.0 to 2.2, so it's the outlier in magnetism, though it's the main method here.", "r²SCAN": 1.151, "PBEsol": 1.638, "RPBE": 1.31}, {"member": "180.0°, Σ3 (111)[1-10] symmetric tilt boundary", "note": "r²SCAN gives bulk iron a moment of 2.65 μB, where our other three methods give 2.0 to 2.2, so it's the outlier in magnetism, though it's the main method here. Few or none of the search's random starts led straight to this form, so a lower one may well exist.", "r²SCAN": 1.385, "PBEsol": 1.898, "RPBE": 1.554}], "agreement": {"margin": 0.02, "PBEsol against r²SCAN": {"on_each_member's_sign": {"agree": 6, "disagree": 0}, "on_each_pair's_order": {"agree": 12, "disagree": 1, "too_close_to_tell": 2}, "mean_difference": 0.511, "mean_absolute_difference_as_percent_of_the_mean_size": 38.6, "mean_absolute_difference_in_changes_between_members_as_percent_of_their_mean_size": 72.0}, "RPBE against r²SCAN": {"on_each_member's_sign": {"agree": 6, "disagree": 0}, "on_each_pair's_order": {"agree": 12, "disagree": 0, "too_close_to_tell": 3}, "mean_difference": 0.151, "mean_absolute_difference_as_percent_of_the_mean_size": 11.4, "mean_absolute_difference_in_changes_between_members_as_percent_of_their_mean_size": 35.3}}}, {"quantity": "the work of separation, in J/m²", "methods_and_checks": ["DFT at 0 K in the DFT code, on the lowest form that a search with potentials found, but for any that was set aside. The parted faces keep the boundary's repeat, with no larger reconstruction, and may keep part of the boundary. This sort missed its lab check, of clean boundaries in metals. The median of three of our higher-energy boundaries stood for a polycrystal. The energies were measured hot, and ours are at 0 K. Works of separation are unchecked."], "members": [{"member": "63.0°, Σ11 (113)[1-10] symmetric tilt boundary", "note": "r²SCAN gives bulk iron a moment of 2.65 μB, where our other three methods give 2.0 to 2.2, so it's the outlier in magnetism, though it's the main method here.", "r²SCAN": 3.8, "PBEsol": 4.64, "RPBE": 3.25}, {"member": "78.5°, Σ15 (5-12)[11-2] symmetric tilt boundary", "note": "r²SCAN gives bulk iron a moment of 2.65 μB, where our other three methods give 2.0 to 2.2, so it's the outlier in magnetism, though it's the main method here.", "r²SCAN": 3.77, "PBEsol": 4.32, "RPBE": 3.09}, {"member": "101.5°, Σ5 (210)[001] symmetric tilt boundary", "note": "r²SCAN gives bulk iron a moment of 2.65 μB, where our other three methods give 2.0 to 2.2, so it's the outlier in magnetism, though it's the main method here.", "r²SCAN": 3.63, "PBEsol": 4.37, "RPBE": 2.97}, {"member": "135.6°, Σ7 (321)[-111] symmetric tilt boundary", "note": "r²SCAN gives bulk iron a moment of 2.65 μB, where our other three methods give 2.0 to 2.2, so it's the outlier in magnetism, though it's the main method here.", "r²SCAN": 3.98, "PBEsol": 4.61, "RPBE": 3.29}, {"member": "156.9°, Σ25 (534)[11-2] symmetric tilt boundary", "note": "r²SCAN gives bulk iron a moment of 2.65 μB, where our other three methods give 2.0 to 2.2, so it's the outlier in magnetism, though it's the main method here.", "r²SCAN": 4.12, "PBEsol": 4.86, "RPBE": 3.47}, {"member": "180.0°, Σ3 (111)[1-10] symmetric tilt boundary", "note": "r²SCAN gives bulk iron a moment of 2.65 μB, where our other three methods give 2.0 to 2.2, so it's the outlier in magnetism, though it's the main method here. Few or none of the search's random starts led straight to this form, so a lower one may well exist.", "r²SCAN": 4.06, "PBEsol": 4.75, "RPBE": 3.35}], "agreement": {"margin": 0.04, "PBEsol against r²SCAN": {"on_each_member's_sign": {"agree": 6, "disagree": 0}, "on_each_pair's_order": {"agree": 12, "disagree": 1, "too_close_to_tell": 2}, "mean_difference": 0.698, "mean_absolute_difference_as_percent_of_the_mean_size": 17.9, "mean_absolute_difference_in_changes_between_members_as_percent_of_their_mean_size": 52.3}, "RPBE against r²SCAN": {"on_each_member's_sign": {"agree": 6, "disagree": 0}, "on_each_pair's_order": {"agree": 13, "disagree": 0, "too_close_to_tell": 2}, "mean_difference": -0.657, "mean_absolute_difference_as_percent_of_the_mean_size": 16.9, "mean_absolute_difference_in_changes_between_members_as_percent_of_their_mean_size": 26.9}}}, {"quantity": "the excess volume, in Å³/Å²", "methods_and_checks": ["DFT at 0 K in the DFT code, on the lowest form that a search with potentials found, but for any that was set aside. The parted faces keep the boundary's repeat, with no larger reconstruction, and may keep part of the boundary. This sort missed its lab check, of clean boundaries in metals. The median of three of our higher-energy boundaries stood for a polycrystal. The energies were measured hot, and ours are at 0 K. Works of separation are unchecked."], "members": [{"member": "63.0°, Σ11 (113)[1-10] symmetric tilt boundary", "note": "r²SCAN gives bulk iron a moment of 2.65 μB, where our other three methods give 2.0 to 2.2, so it's the outlier in magnetism, though it's the main method here.", "r²SCAN": 0.31}, {"member": "78.5°, Σ15 (5-12)[11-2] symmetric tilt boundary", "note": "r²SCAN gives bulk iron a moment of 2.65 μB, where our other three methods give 2.0 to 2.2, so it's the outlier in magnetism, though it's the main method here.", "r²SCAN": 0.38}, {"member": "101.5°, Σ5 (210)[001] symmetric tilt boundary", "note": "r²SCAN gives bulk iron a moment of 2.65 μB, where our other three methods give 2.0 to 2.2, so it's the outlier in magnetism, though it's the main method here.", "r²SCAN": 0.33}, {"member": "135.6°, Σ7 (321)[-111] symmetric tilt boundary", "note": "r²SCAN gives bulk iron a moment of 2.65 μB, where our other three methods give 2.0 to 2.2, so it's the outlier in magnetism, though it's the main method here.", "r²SCAN": 0.16}, {"member": "156.9°, Σ25 (534)[11-2] symmetric tilt boundary", "note": "r²SCAN gives bulk iron a moment of 2.65 μB, where our other three methods give 2.0 to 2.2, so it's the outlier in magnetism, though it's the main method here.", "r²SCAN": 0.2}, {"member": "180.0°, Σ3 (111)[1-10] symmetric tilt boundary", "note": "r²SCAN gives bulk iron a moment of 2.65 μB, where our other three methods give 2.0 to 2.2, so it's the outlier in magnetism, though it's the main method here. Few or none of the search's random starts led straight to this form, so a lower one may well exist.", "r²SCAN": 0.3}]}]}